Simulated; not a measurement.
{"formula": "YFe3", "space_group": "R-3m", "property": "electric field gradients and quadrupole couplings", "method": {"name": "r²SCAN", "program": "dft", "known_error": "In our tests on 74 crystals, none a known magnet or with a U, 83 quadrupole couplings lay typically 10% from the measured ones, but small ones can be far off, and in four salts with nearly degenerate d orbitals Fe's Mössbauer splittings were mostly 1.6 to 3 times too large."}, "notes": ["The gradients are for atoms at rest. Vzz is the tensor's principal value of largest size. A site's number counts its element's sites in the structure's order.", "The gradients are those of the magnetic state, whose order, uneven filling of the orbitals or slight distortion can give a site a gradient or an asymmetry that the structure's symmetry forbids. Where it makes a site's atoms differ, the largest is given.", "The remaining notes are on the crystal's structure and ground state.", "r²SCAN puts the magnetic metals Cr, Fe and Co too low in energy beside many of their compounds, so one that has been made can seem unstable, most of all where that element is among its competing phases.", "r²SCAN can give a metal moments that are too large, or that the real one lacks, and can choose the wrong order."], "caution": "Some of these results are doubtful; see the notes after them.", "values": {"sites": {"Y1": {"Vzz_1e21_V_per_m2": 6.64, "asymmetry": 0.0}, "Y2": {"Vzz_1e21_V_per_m2": 0.76, "asymmetry": 0.0}, "Fe1": {"Vzz_1e21_V_per_m2": -5.3, "asymmetry": 0.0, "Vzz_axis": "along c"}, "Fe2": {"Vzz_1e21_V_per_m2": -6.66, "asymmetry": 0.0, "Vzz_axis": "along c"}, "Fe3": {"Vzz_1e21_V_per_m2": -5.52, "asymmetry": 0.37, "Vzz_axis": "at 39° to its shortest bond (to Fe)"}}}, "structure": {"cell": {"a": 5.188, "c": 24.366}, "sites": [["Y", "3a", 0, 0, 0], ["Y", "6c", 0, 0, 0.1421], ["Fe", "3b", 0, 0, 0.5], ["Fe", "6c", 0, 0, 0.3325], ["Fe", "18h", 0.1653, 0.8347, 0.4136]], "relaxed_in": "r²SCAN", "starting_structure": "a calculated one from the Materials Project"}, "ground_state": {"method": "r²SCAN", "program": "dft", "energy_above_hull_meV_per_atom": 28, "magnetic_order": "ferrimagnetic"}, "notes_on_the_results": {"notes": ["By Löwdin's projections, Fe1's d orbitals hold 6.78 electrons, and dxy + dx²−y² − (dxz + dyz)/2 − dz² is −0.03, with z along the axis of Vzz; Fe2's d orbitals hold 6.79 electrons, and dxy + dx²−y² − (dxz + dyz)/2 − dz² is −0.17, with z along the axis of Vzz; Fe3's d orbitals hold 6.75 electrons, and dxy + dx²−y² − (dxz + dyz)/2 − dz² is −0.04, with z along the axis of Vzz. These counts move charge from anions to cations, so they compare only between sites with like neighbours, and to about 0.03 electron. A positive imbalance makes Vzz more positive, but uneven p orbitals, which aren't counted, often outweigh it.", "At Y1 and Y2, a coarser mesh of k-points may change the gradient by up to a quarter, or by 0.04 × 10²¹ V/m² where it is small."]}, "run_times": {"this_property": ["r²SCAN single point with electric field gradients, 2 runs (12 atoms, spin-polarised): 19 s (500 k-points) and 49 s (1,323 k-points) on 16 vCPUs (AMD EPYC).", "r²SCAN single point (12 atoms, 500 k-points, spin-polarised): 26 s on 16 vCPUs (AMD EPYC).", "Together these used 25 vCPU-minutes."]}}